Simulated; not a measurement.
{"formula": "InGaSiF6", "space_group": "P3m1", "property": "phonon spectrum", "method": {"name": "harmonic phonons by finite displacements in r²SCAN", "program": "The DFT code for the forces and phonopy 4.13 for the dynamical matrices, with our own scripts for the force constants, their interpolation and the sums", "known_error": "In our tests of r²SCAN on insulators without moments, the highest optical frequency at Γ, without any longitudinal shift, was typically 1.3% from the measured one (91 crystals) and the entropy at 298 K 1.2% (62), with nine in ten within about 6 and 4%, but one soft polar mode was 30% too low. Those tests had phonopy's usual interpolation, and not this one, which hasn't been tested against measurement. It's least sure for the softest sound waves, which it can make too stiff or too soft, and so for the displacements, above all in layers, chains or molecules."}, "notes": ["The force constants are from frozen waves at 4 distinct wavevectors, on a superlattice that is at least 10 Å across. One further wave was calculated apart, and the interpolation doesn't use it.", "The LO–TO splitting is from Born charges and ε∞ found by perturbation theory with r²SCAN.", "The optical frequencies at Γ are without the shift of the longitudinal modes.", "The sums over the modes are given whether or not the crystal survives to each temperature, and leave out anharmonicity and thermal expansion.", "An instability between the calculated wavevectors could be missed, as could a weak one to a uniform strain.", "The Debye temperature is that of a Debye spectrum with the same mean frequency, and can lie far from the usual one, which rests on the sound waves.", "The remaining notes are on the crystal's structure and ground state.", "The gap of a halide in r²SCAN is typically 25 to 35% too narrow, by our tests."], "values": {"has_imaginary_modes": false, "highest_frequency_cm-1": 775, "optical_frequencies_at_gamma_cm-1": [43, 43, 54, 54, 55, 64, 64, 77, 78, 247, 247, 269, 368, 368, 380, 449, 453, 453, 460, 460, 639, 686, 699, 699], "highest_longitudinal_frequency_at_gamma_cm-1": 775, "frequencies_at_zone_boundary_cm-1": {"M": [17, 37, 38, 44, 47, 55, 62, 64, 71, 78, 120, 126, 243, 245, 266, 374, 381, 390, 444, 455, 461, 464, 474, 638, 680, 694, 758], "L": [28, 39, 40, 46, 52, 54, 58, 70, 75, 82, 104, 107, 238, 243, 267, 373, 375, 389, 453, 455, 459, 468, 479, 638, 694, 697, 710], "A": [36, 36, 39, 39, 54, 63, 63, 68, 68, 79, 80, 125, 244, 244, 269, 370, 370, 375, 455, 455, 459, 459, 463, 640, 694, 694, 742]}, "dispersion_cm-1": {"(ζ, 0, 0)": {"ζ = 0": [0, 0, 0, 43, 54, 54, 55, 59, 64, 77, 78, 173, 247, 248, 269, 368, 368, 379, 449, 453, 453, 460, 475, 639, 686, 699, 775], "ζ = 1/4*": [13, 24, 37, 38, 50, 56, 58, 64, 68, 78, 87, 157, 245, 246, 268, 371, 376, 384, 447, 453, 459, 461, 475, 639, 683, 697, 766], "ζ = 1/2": [17, 37, 38, 44, 47, 55, 62, 64, 71, 78, 120, 126, 243, 245, 266, 374, 381, 390, 444, 455, 461, 464, 474, 638, 680, 694, 758]}, "(ζ, ζ, 0)": {"ζ = 0": [0, 0, 0, 43, 54, 54, 55, 59, 64, 77, 78, 173, 247, 248, 269, 368, 368, 379, 449, 453, 453, 460, 475, 639, 686, 699, 775], "ζ = 1/3*": [3, 39, 45, 46, 51, 55, 62, 76, 77, 91, 106, 117, 239, 248, 266, 379, 381, 387, 444, 454, 459, 468, 475, 638, 679, 722, 730], "ζ = 1/2": [17, 37, 38, 44, 47, 55, 62, 64, 71, 78, 120, 126, 243, 245, 266, 374, 381, 390, 444, 455, 461, 464, 474, 638, 680, 694, 758]}, "(0, 0, ζ)": {"ζ = 0": [0, 0, 0, 43, 43, 54, 54, 64, 64, 74, 77, 136, 247, 247, 269, 368, 368, 380, 453, 453, 459, 460, 460, 639, 699, 699, 746], "ζ = 1/4*": [21, 21, 38, 45, 45, 59, 59, 65, 65, 77, 78, 131, 246, 246, 269, 369, 369, 377, 455, 455, 458, 458, 461, 639, 697, 697, 744], "ζ = 1/2": [36, 36, 39, 39, 54, 63, 63, 68, 68, 79, 80, 125, 244, 244, 269, 370, 370, 375, 455, 455, 459, 459, 463, 640, 694, 694, 742]}}, "density_of_states": {"bin_width_cm-1": 40, "percent_of_modes": [9, 27, 6, 2, 0, 1, 10, 0, 0, 11, 0, 18, 0, 0, 0, 4, 0, 8, 2, 0]}, "mean_frequency_cm-1": 285, "mean_frequency_by_element_cm-1": {"In": 48, "Ga": 72, "Si": 542, "F": 318}, "debye_temperature_of_the_mean_frequency_K": 547, "widest_gap_cm-1": 156, "branch_groups": [{"branches": 12, "range_cm-1": [0, 173], "kinetic_energy_percent": {"F": 46, "In": 25, "Ga": 25}}, {"branches": 2, "range_cm-1": [237, 248], "kinetic_energy_percent": {"F": 100}}, {"branches": 1, "range_cm-1": [266, 269], "kinetic_energy_percent": {"F": 100}}, {"branches": 3, "range_cm-1": [368, 391], "kinetic_energy_percent": {"F": 99}}, {"branches": 5, "range_cm-1": [444, 482], "kinetic_energy_percent": {"F": 89, "Si": 11}}, {"branches": 1, "range_cm-1": [638, 640], "kinetic_energy_percent": {"F": 98}}, {"branches": 3, "range_cm-1": [679, 775], "kinetic_energy_percent": {"Si": 62, "F": 38}}], "zero_point_energy_meV_per_atom": 53.1, "vibrational_free_energy_meV_per_atom": {"50 K": 52, "100 K": 46, "200 K": 25, "298 K": -3, "600 K": -130, "1000 K": -353}, "vibrational_entropy_J_per_K_mol_atoms": {"50 K": 7.4, "100 K": 14.4, "200 K": 24.4, "298 K": 31.9, "600 K": 47.3, "1000 K": 59.6}, "isochoric_heat_capacity_J_per_K_mol_atoms": {"50 K": 8.5, "100 K": 11.9, "200 K": 17.2, "298 K": 20.2, "600 K": 23.5, "1000 K": 24.4}, "isochoric_specific_heat_at_298_K_J_per_g_K": 0.558, "mean_on_site_force_constant_N_per_m": {"In": 23, "Ga": 31, "Si": 587, "F": 159}, "rms_displacement_along_one_axis_at_298_K_Å": {"In": 0.264, "Ga": 0.257, "Si": 0.176, "F": 0.227}, "rms_displacement_along_one_axis_at_0_K_Å": {"In": 0.064, "Ga": 0.069, "Si": 0.054, "F": 0.08}, "rms_displacement_by_axis_at_298_K_Å": {"In": {"c": 0.227, "perpendicular to c": 0.281}, "Ga": {"c": 0.238, "perpendicular to c": 0.266}, "Si": {"c": 0.209, "perpendicular to c": 0.158}, "F": {"c": 0.253, "perpendicular to c": 0.213}}}, "structure": {"cell": {"a": 5.654, "c": 5.002}, "sites": [["In", "1a", 0, 0, 0], ["Ga", "1b", "1/3", "2/3", 0.4534], ["Si", "1c", "2/3", "1/3", 0.5932], ["F", "3d", 0.5236, 0.4764, 0.7876], ["F", "3d", 0.8091, 0.1909, 0.401]], "relaxed_in": "r²SCAN", "starting_structure": "a calculated one from the Alexandria database"}, "ground_state": {"method": "r²SCAN", "program": "dft", "energy_above_hull_meV_per_atom": 71, "magnetic_order": "none"}, "notes_on_the_results": {"notes": ["For the interpolation, each force constant, apart from the dipoles' part, which is summed by Ewald's method, is shared among its pair's periodic images, with weights that fall as the seventh power of their distance, and the shares are then adjusted to meet Born and Huang's conditions of rotational invariance and zero stress. That leaves the modes at the superlattice's own wavevectors as they were calculated.", "Calculated apart, the lowest mode is 12 cm⁻¹ at q = (1/5, 0, 0), where the interpolation gives 10. Wavevectors q are in the reciprocal axes of the conventional cell.", "The zone's boundary is listed only where a wave doubles the cell. The softest mode there has 65% of its kinetic energy on In and 25% on Ga, and moves the atoms mostly perpendicular to c. In moves furthest.", "The dispersion's lines are in the reciprocal axes of the conventional cell, and run from Γ up to the wave that doubles the primitive cell. A point with * is interpolated, which is least sure for the lowest branches, and can make a real mode imaginary, or an imaginary one real. At ζ = 0 the longitudinal modes have their shift for that direction."]}, "run_times": {"this_property": ["r²SCAN single point, 55 runs: from 6 s (9 atoms, 96 k-points) to 25 s (18 atoms, 48 k-points) on 4 vCPUs (AMD EPYC), summing to 15 min.", "r²SCAN single point, 16 runs (45 atoms, 25 k-points): 21 to 25 s each on 16 vCPUs (AMD EPYC), summing to 6.0 min.", "r²SCAN DFPT permittivity and Born charges with their ground state (9 atoms, 80 k-points, further k-points of its own for the field's response): 17 s on 4 vCPUs (AMD EPYC).", "phonopy, phonon spectrum and thermal properties from given force constants (9 atoms): 3 s on 4 vCPUs (AMD EPYC).", "phonopy, phonon spectrum and thermal properties from given force constants (9 atoms): 16 s on 1 vCPU (Intel Xeon).", "phonopy, phonon density of states from given force constants (9 atoms): 7 s on 1 vCPU (Intel Xeon).", "phonopy, phonon dispersion from given force constants (9 atoms): 1 s on 1 vCPU (Intel Xeon).", "Together these used 2.6 vCPU-hours."]}}